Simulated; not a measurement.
{"formula": "MgCd2ZnTe4", "space_group": "I-4", "property": "point defect", "of": {"defect": "Te vacancy"}, "method": {"name": "DD-RSH-CAM supercell at one k-point, with the atoms held where r²SCAN+rVV10 left them after a search in PBEsol, and corrected for its size", "program": "VASP 6.6.1, with our DFT code for the band gap and the permittivities, and pydefect 0.10.1 for the correction", "known_error": "Seven anion vacancies' levels were 0.2 eV from measured ones on average."}, "notes": ["Charges from +2 to −2 were calculated, in a supercell of 48 atoms whose images lie 11.9 Å apart. There, at one mean-value k-point, away from Γ, VASP relaxed 14 defect structures with PBEsol, and then, with r²SCAN+rVV10, the best at each charge that the defect held. A relaxation stops, often at its first step in the second functional, once it is predicted to gain under 4 meV more in the first or 8 meV in the second, and that gain is counted. One that runs out of steps may have up to 50 meV left. The size correction (after Kumagai and Oba) uses a static permittivity of 9.5 to 9.6 by axis.", "Only the nearest neighbours are listed, so longer bonds may be left out.", "The remaining notes are on the crystal's structure and ground state.", "The gap in r²SCAN+rVV10 is typically 20 to 30% too narrow, by our tests.", "With spin–orbit coupling a gap in r²SCAN+rVV10 is usually too narrow, so it needn't be nearer the real one than the gap without."], "values": {"host_band_gap_eV": 2.62, "stable_charges": [2, 0, -2], "transition_levels": [{"charges": "+2/0", "above_valence_band_eV": 1.17, "below_conduction_band_eV": 1.46}, {"charges": "0/-2", "above_valence_band_eV": 2.31, "below_conduction_band_eV": 0.31}]}, "structure": {"cell": {"a": 6.387, "c": 12.766}, "sites": [["Mg", "2a", 0, 0, 0], ["Cd", "2b", 0, 0, 0.5], ["Cd", "2c", 0, 0.5, 0.25], ["Zn", "2d", 0, 0.5, 0.75], ["Te", "8g", 0.2345, 0.2593, 0.8711]], "relaxed_in": "r²SCAN+rVV10", "starting_structure": "a calculated one from the Open Quantum Materials Database"}, "ground_state": {"method": "r²SCAN+rVV10", "program": "our DFT code", "energy_above_hull_meV_per_atom": 8, "magnetic_order": "none"}, "notes_on_the_results": {"notes": ["VASP then ran DD-RSH-CAM on five of the defect's structures and on the perfect cell, with the atoms held. Those are the states that were stable in r²SCAN or might become so, and the hybrid hasn't tested any other charge. The valence-band top is the perfect cell's highest level, moved by r²SCAN's step from its k-point to the true top, and the gap of 2.6 eV is DD-RSH-CAM's by our DFT code. These values leave out spin–orbit coupling, which narrows the ground state's gap by 0.26 eV. DD-RSH-CAM's share of exact exchange falls from 100% at short range to 15% at long range, which is the inverse of the crystal's electronic permittivity, and is half way between at 0.4 Å.", "As the Fermi level rises through the gap, the defect's charge goes from +2 to 0, then −2. (+2/0) lies 1.17 eV above the valence-band top and 1.46 eV below the conduction-band bottom. It takes more than one electron at once (negative U), and there the charge +1 lies 0.44 eV higher. (0/−2) lies 2.31 eV above the valence-band top and 0.31 eV below the conduction-band bottom. It takes more than one electron at once (negative U), and there the charge −1 lies 0.19 eV higher.", "Counting from the valence-band top, the study from r²SCAN+rVV10's energies, in HSE06's gap of 2.1 eV, has (+2/0) at 0.83 eV; (0/−2) at 1.93 eV. That puts (+2/0) 1.31 eV and (0/−2) 0.22 eV below HSE06's conduction-band bottom.", "At a charge of +2, its nearest Zn (at first 2.64 Å away) moves about 0.7 Å outwards, its nearest Mg (at first 2.77 Å away) moves about 0.6 Å outwards, and its 2 nearest Cd (at first 2.82 Å away) move about 0.65 Å outwards. At a charge of 0, its nearest Zn (at first 2.64 Å away) moves about 0.7 Å outwards, its nearest Mg (at first 2.77 Å away) moves about 0.35 Å inwards, and its 2 nearest Cd (at first 2.82 Å away) move about 0.8 Å inwards. At a charge of −2, one Cd atom nearby moves 1.6 Å towards the site, and then has 1 Zn at 2.61 Å, 2 Te at 3.09 to 3.14 Å and 1 Cd at 3.23 Å, while one other Cd atom moves 1.1 Å towards the site."]}, "run_times": {"this_property": ["Our DFT code, r²SCAN DFPT permittivity and Born charges with their ground state (8 atoms, 75 k-points, 7×7×7 k-mesh for the density and further k-points of its own for the field's response): 54 s on 16 vCPUs (AMD EPYC).", "Our DFT code, RPA@r²SCAN dielectric matrix at one q-point with its ground state (8 atoms, 4 k-points, 1,086 empty bands, 150 eV screening cutoff): 30 s on 16 vCPUs (AMD EPYC).", "Our DFT code, DD-RSH-CAM single point (8 atoms, 32 k-points): 46 s on 16 vCPUs (AMD EPYC).", "Our DFT code, DD-RSH-CAM's screened stand-in single point with band energies (8 atoms, 32 k-points, bands at 1 k-point): 54 s on 16 vCPUs (AMD EPYC).", "Our DFT code, r²SCAN single point, 2 runs (8 atoms): 14 s (128 k-points) and 20 s (32 k-points) on 4 vCPUs.", "Our DFT code, r²SCAN single point with band energies (8 atoms, 32 k-points, bands at 49 k-points): 5 s on 16 vCPUs (AMD EPYC).", "Our DFT code, r²SCAN single point with band energies, 2 runs (8 atoms): 6 s (75 k-points, bands at 4 k-points) and 12 s (32 k-points, bands at 13 k-points) on 4 vCPUs.", "Our DFT code, HSE06 single point with band energies (8 atoms, 32 k-points, bands at 1 k-point): 43 s on 16 vCPUs (Intel Xeon).", "Our DFT code, r²SCAN DFPT Γ-point phonons, permittivity and Born charges with their ground state (8 atoms, 75 k-points, 7×7×7 k-mesh for the density and further k-points of its own for the field's response): 3.4 min on 4 vCPUs (Intel Xeon 6975P-C).", "pydefect, finite-size charge corrections, 18 runs: 1 to 3 s each on 4 vCPUs, summing to 34 s.", "Its runs, timed or not, include those on the perfect crystal, and the semilocal search for the defect's structures."]}}